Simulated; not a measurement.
{"formula": "Sr3Rh4Cu2", "space_group": "C2/m", "property": "altermagnetism and spin splitting", "method": {"name": "r²SCAN", "program": "dft", "known_error": "Its classing of a given order agreed with a second analysis for all 137 antiferromagnets in our tests, so it is as sure as the calculated order and structure."}, "caution": "The crystal's structure or ground state is in some doubt; see the notes after the results.", "structure": {"cell": {"a": 10.801, "b": 4.407, "c": 8.423, "beta": 104.11}, "sites": [["Sr", "2a", 0, 0, 0], ["Sr", "4i", 0.3756, 0, 0.6242], ["Rh", "4i", 0.0846, 0, 0.6309], ["Rh", "4i", 0.243, 0, 0.9182], ["Cu", "4i", 0.3291, 0, 0.2306]], "relaxed_in": "r²SCAN", "starting_structure": "a calculated one from the Alexandria database"}, "values": {"is_altermagnet": false, "largest_spin_moment_within_a_sphere_μB": 0.45}, "ground_state": {"method": "r²SCAN", "program": "dft", "energy_above_hull_meV_per_atom": 32, "magnetic_order": "antiferromagnetic", "kind_of_order_is_decided_in_this_method": false}, "notes_on_the_results": {"notes": ["In the calculated order, spins are parallel out to 5.09 Å, and opposed in all of the Rh1–Rh1 pairs at 5.13 Å and in all of the Rh1–Rh2 pairs at 5.36 Å. An element's sites are numbered as they come in the structure. The real crystal's pattern can be another.", "It isn't an altermagnet, since a translation takes one spin's atoms to the other's, which makes the two spins' bands the same at every k-point. None of the orders that were searched is one.", "The remaining notes are on the crystal's structure and ground state.", "The magnetic order is undecided, since the lowest states are too close to rank with confidence. DFT often gives a metal weak moments that the real one lacks, so this one's may not be real.", "The ground state leaves out spin–orbit coupling, which is strong on Rh, and can change or remove the moments, and with them the order and any gap."]}}